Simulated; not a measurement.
{"formula": "Ca2Pt4Si3Sb", "space_group": "P-4m2", "property": "electric field gradients and quadrupole couplings", "method": {"name": "r²SCAN", "program": "dft", "known_error": "These runs use's own PAW data, which differ from the ground state's."}, "notes": ["The gradients are for atoms at rest. Vzz is the tensor's principal value of largest size. A coupling is the size of eQVzz/h, for the isotope's tabulated quadrupole moment Q (Stone, IAEA, INDC(NDS)-0833, 2021). A site's number counts its element's sites in the structure's order.", "Spin–orbit coupling is left out, which can move the gradients at and beside Pt and Sb. In our tests it moved some heavy elements' by next to nothing, and Bi's in Bi₂Se₃ by over half."], "structure": {"cell": {"a": 4.306, "c": 10.087}, "sites": [["Ca", "2g", 0, 0.5, 0.2414], ["Pt", "1a", 0, 0, 0], ["Pt", "1b", 0.5, 0.5, 0], ["Pt", "2g", 0, 0.5, 0.6454], ["Si", "1c", 0.5, 0.5, 0.5], ["Si", "2g", 0, 0.5, 0.8809], ["Sb", "1d", 0, 0, 0.5]], "relaxed_in": "r²SCAN", "starting_structure": "a calculated one from the Alexandria database"}, "values": {"sites": {"Ca": {"Vzz_1e21_V_per_m2": 1.24, "asymmetry": 0.32, "isotope": "43Ca", "quadrupole_coupling_size_MHz": 1.22, "highest_NQR_line_MHz": 0.259}, "Pt1": {"Vzz_1e21_V_per_m2": 10.2, "asymmetry": 0.0, "Vzz_axis": "along c"}, "Pt2": {"Vzz_1e21_V_per_m2": 11.4, "asymmetry": 0.0, "Vzz_axis": "along c"}, "Pt3": {"Vzz_1e21_V_per_m2": -10.3, "asymmetry": 0.23, "Vzz_axis": "along c (towards a neighbouring Si)"}, "Si1": {"Vzz_1e21_V_per_m2": -3.67, "asymmetry": 0.0}, "Si2": {"Vzz_1e21_V_per_m2": -1.66, "asymmetry": 0.0}, "Sb": {"Vzz_1e21_V_per_m2": -17.3, "asymmetry": 0.0, "isotope": "121Sb", "quadrupole_coupling_size_MHz": 227, "highest_NQR_line_MHz": 68.0}}}, "ground_state": {"method": "r²SCAN", "program": "dft", "energy_above_hull_meV_per_atom": 87, "magnetic_order": "none"}, "notes_on_the_results": {"notes": ["By Löwdin's projections in the DFT code, Pt1's d orbitals hold 9.03 electrons, and dxy + dx²−y² − (dxz + dyz)/2 − dz² is −0.08, with z along the axis of Vzz; Pt2's d orbitals hold 9.03 electrons, and dxy + dx²−y² − (dxz + dyz)/2 − dz² is −0.08, with z along the axis of Vzz; Pt3's d orbitals hold 9.03 electrons, and dxy + dx²−y² − (dxz + dyz)/2 − dz² is 0.00, with z along the axis of Vzz. These counts move charge from anions to cations, so they compare only between sites with like neighbours, and to about 0.03 electron. A positive imbalance makes Vzz more positive, but uneven p orbitals, which aren't counted, often outweigh it.", "The gradient at Pt1, Pt2 and Pt3 is what is left of large parts that cancel.", "At Ca, Si1, Si2 and Sb, a coarser mesh of k-points may change the gradient by up to a quarter, or by 0.04 × 10²¹ V/m² where it is small.", "We haven't compared a gradient at Pt1, Pt2 and Pt3 with measurement, so the known error doesn't cover it."]}, "run_times": {"this_property": ["r²SCAN single point with electric field gradients (10 atoms, 2,250 k-points): 1.7 min on 4 vCPUs (Intel Xeon).", "r²SCAN single point with electric field gradients on a coarser k-mesh as a check (10 atoms, 968 k-points): 2.2 min on 4 vCPUs (Intel Xeon).", "r²SCAN single point (10 atoms, 486 k-points): 28 s on 4 vCPUs (AMD EPYC).", "Together these used 17 vCPU-minutes."]}}